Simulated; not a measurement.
{"series": "infrared bands: on several surfaces: ZnEt₂ binds at X–H and loses Et as C₂H₆", "what_changes": "the surface", "about": "These values are gathered from the members' own records, and the series may have further members that aren't given here. A pair of members is compared in the methods that have both. The methods disagree on it if two put it in opposite orders, each by more than any stated margin, and it's otherwise too close to tell if one is within that margin. Signs are counted likewise. A percentage is null where the mean size is within the margin. Agreement between methods doesn't show that they're right.", "quantities": [{"quantity": "the harmonic wavenumber of the mean C–H stretch of CH₃ on C, after the step, in cm⁻¹", "methods_and_checks": ["Plane-wave PAW DFT on slabs in VASP 6.6.1, with each method's force constants at its own minimum, for the atoms around the named group alone. In the quantity's name, M stands for an added group's central atom, A for one of the face's own atoms other than C, N, O or a chalcogen, and Hal for a halogen. A mean is over r²SCAN+rVV10's modes of that motion, by our code's assignment, whatever their phase or intensity, so neither it nor a highest mode need be where a member's band peaks. The other methods' modes are matched to those. Anharmonicity, which these values lack, lowers a stretch of H by about 4%, or more if it's hydrogen-bonded. Against 27 measured bands of groups on oxides and nitrides, mostly as powders or films, r²SCAN+rVV10's wavenumbers (with anharmonicity for stretches of H, and otherwise harmonic) are a median 1.5% off, or 27 cm⁻¹, with 11 too high. 25 are within 6%, and the worst is 9% off. Of 24 differences of 20 cm⁻¹ or more between like bands, 19 have the right sign, and their median error is 60%. 2 more measured bands couldn't be matched with a calculated one. 1 hadn't finished, and couldn't turn the verdict. That missed our marks, which were a median of 2.5%, nine in ten within 6%, four signs in five, and differences to 50%."], "members": [{"member": "amorphous InGaZnO₄ with 6.9 OH per nm²", "note": "Its own record lists a doubt.", "r²SCAN+rVV10": 3036.0, "rev-vdW-DF2": 2959.0, "PBEsol": 2971.0}, {"member": "hydroxylated monoclinic HfO₂(-111), with 2.3 terminal OH and 2.3 bridging OH per nm²", "r²SCAN+rVV10": 3013.0, "rev-vdW-DF2": 2940.0, "PBEsol": 2954.0}], "agreement": {"margin": 10.0, "all methods": {"on_each_member's_sign": {"agree": 2, "disagree": 0}, "on_each_pair's_order": {"agree": 1, "disagree": 0}}, "rev-vdW-DF2 against r²SCAN+rVV10": {"on_each_member's_sign": {"agree": 2, "disagree": 0}, "on_each_pair's_order": {"agree": 1, "disagree": 0}, "mean_difference": -75.0, "mean_absolute_difference_as_percent_of_the_mean_size": 2.5, "mean_absolute_difference_in_changes_between_members_as_percent_of_their_mean_size": 17.4}, "PBEsol against r²SCAN+rVV10": {"on_each_member's_sign": {"agree": 2, "disagree": 0}, "on_each_pair's_order": {"agree": 1, "disagree": 0}, "mean_difference": -62.0, "mean_absolute_difference_as_percent_of_the_mean_size": 2.0, "mean_absolute_difference_in_changes_between_members_as_percent_of_their_mean_size": 26.1}}}, {"quantity": "the harmonic wavenumber of the mean C–H stretch of CH₂ on C and M, after the step, in cm⁻¹", "methods_and_checks": ["Plane-wave PAW DFT on slabs in VASP 6.6.1, with each method's force constants at its own minimum, for the atoms around the named group alone. In the quantity's name, M stands for an added group's central atom, A for one of the face's own atoms other than C, N, O or a chalcogen, and Hal for a halogen. A mean is over r²SCAN+rVV10's modes of that motion, by our code's assignment, whatever their phase or intensity, so neither it nor a highest mode need be where a member's band peaks. The other methods' modes are matched to those. Anharmonicity, which these values lack, lowers a stretch of H by about 4%, or more if it's hydrogen-bonded. Against 27 measured bands of groups on oxides and nitrides, mostly as powders or films, r²SCAN+rVV10's wavenumbers (with anharmonicity for stretches of H, and otherwise harmonic) are a median 1.5% off, or 27 cm⁻¹, with 11 too high. 25 are within 6%, and the worst is 9% off. Of 24 differences of 20 cm⁻¹ or more between like bands, 19 have the right sign, and their median error is 60%. 2 more measured bands couldn't be matched with a calculated one. 1 hadn't finished, and couldn't turn the verdict. That missed our marks, which were a median of 2.5%, nine in ten within 6%, four signs in five, and differences to 50%."], "members": [{"member": "amorphous InGaZnO₄ with 6.9 OH per nm²", "note": "Here it's the mean C–H stretch of CH₂ on C and Zn. Its own record lists a doubt.", "r²SCAN+rVV10": 3042.0, "rev-vdW-DF2": 2964.0, "PBEsol": 2977.0}, {"member": "hydroxylated monoclinic HfO₂(-111), with 2.3 terminal OH and 2.3 bridging OH per nm²", "note": "Here it's the mean C–H stretch of CH₂ on C and Zn.", "r²SCAN+rVV10": 3039.0, "rev-vdW-DF2": 2962.0, "PBEsol": 2981.0}], "agreement": {"margin": 10.0, "all methods": {"on_each_member's_sign": {"agree": 2, "disagree": 0}, "on_each_pair's_order": {"agree": 0, "disagree": 0, "too_close_to_tell": 1}}, "rev-vdW-DF2 against r²SCAN+rVV10": {"on_each_member's_sign": {"agree": 2, "disagree": 0}, "on_each_pair's_order": {"agree": 0, "disagree": 0, "too_close_to_tell": 1}, "mean_difference": -77.5, "mean_absolute_difference_as_percent_of_the_mean_size": 2.5, "mean_absolute_difference_in_changes_between_members_as_percent_of_their_mean_size": null}, "PBEsol against r²SCAN+rVV10": {"on_each_member's_sign": {"agree": 2, "disagree": 0}, "on_each_pair's_order": {"agree": 0, "disagree": 0, "too_close_to_tell": 1}, "mean_difference": -61.5, "mean_absolute_difference_as_percent_of_the_mean_size": 2.0, "mean_absolute_difference_in_changes_between_members_as_percent_of_their_mean_size": null}}}, {"quantity": "the harmonic wavenumber of the mean umbrella of CH₃ on C, after the step, in cm⁻¹", "methods_and_checks": ["Plane-wave PAW DFT on slabs in VASP 6.6.1, with each method's force constants at its own minimum, for the atoms around the named group alone. In the quantity's name, M stands for an added group's central atom, A for one of the face's own atoms other than C, N, O or a chalcogen, and Hal for a halogen. A mean is over r²SCAN+rVV10's modes of that motion, by our code's assignment, whatever their phase or intensity, so neither it nor a highest mode need be where a member's band peaks. The other methods' modes are matched to those. Anharmonicity, which these values lack, lowers a stretch of H by about 4%, or more if it's hydrogen-bonded. Against 27 measured bands of groups on oxides and nitrides, mostly as powders or films, r²SCAN+rVV10's wavenumbers (with anharmonicity for stretches of H, and otherwise harmonic) are a median 1.5% off, or 27 cm⁻¹, with 11 too high. 25 are within 6%, and the worst is 9% off. Of 24 differences of 20 cm⁻¹ or more between like bands, 19 have the right sign, and their median error is 60%. 2 more measured bands couldn't be matched with a calculated one. 1 hadn't finished, and couldn't turn the verdict. That missed our marks, which were a median of 2.5%, nine in ten within 6%, four signs in five, and differences to 50%."], "members": [{"member": "amorphous InGaZnO₄ with 6.9 OH per nm²", "note": "Its own record lists a doubt.", "r²SCAN+rVV10": 1392.0, "rev-vdW-DF2": 1356.0, "PBEsol": 1337.0}, {"member": "hydroxylated monoclinic HfO₂(-111), with 2.3 terminal OH and 2.3 bridging OH per nm²", "r²SCAN+rVV10": 1373.0, "rev-vdW-DF2": 1348.0, "PBEsol": 1329.0}], "agreement": {"margin": 10.0, "all methods": {"on_each_member's_sign": {"agree": 2, "disagree": 0}, "on_each_pair's_order": {"agree": 0, "disagree": 0, "too_close_to_tell": 1}}, "rev-vdW-DF2 against r²SCAN+rVV10": {"on_each_member's_sign": {"agree": 2, "disagree": 0}, "on_each_pair's_order": {"agree": 0, "disagree": 0, "too_close_to_tell": 1}, "mean_difference": -30.5, "mean_absolute_difference_as_percent_of_the_mean_size": 2.2, "mean_absolute_difference_in_changes_between_members_as_percent_of_their_mean_size": 57.9}, "PBEsol against r²SCAN+rVV10": {"on_each_member's_sign": {"agree": 2, "disagree": 0}, "on_each_pair's_order": {"agree": 0, "disagree": 0, "too_close_to_tell": 1}, "mean_difference": -49.5, "mean_absolute_difference_as_percent_of_the_mean_size": 3.6, "mean_absolute_difference_in_changes_between_members_as_percent_of_their_mean_size": 57.9}}}, {"quantity": "the harmonic wavenumber of the mean scissor of CH₂ on C and M, after the step, in cm⁻¹", "methods_and_checks": ["Plane-wave PAW DFT on slabs in VASP 6.6.1, with each method's force constants at its own minimum, for the atoms around the named group alone. In the quantity's name, M stands for an added group's central atom, A for one of the face's own atoms other than C, N, O or a chalcogen, and Hal for a halogen. A mean is over r²SCAN+rVV10's modes of that motion, by our code's assignment, whatever their phase or intensity, so neither it nor a highest mode need be where a member's band peaks. The other methods' modes are matched to those. Anharmonicity, which these values lack, lowers a stretch of H by about 4%, or more if it's hydrogen-bonded. Against 27 measured bands of groups on oxides and nitrides, mostly as powders or films, r²SCAN+rVV10's wavenumbers (with anharmonicity for stretches of H, and otherwise harmonic) are a median 1.5% off, or 27 cm⁻¹, with 11 too high. 25 are within 6%, and the worst is 9% off. Of 24 differences of 20 cm⁻¹ or more between like bands, 19 have the right sign, and their median error is 60%. 2 more measured bands couldn't be matched with a calculated one. 1 hadn't finished, and couldn't turn the verdict. That missed our marks, which were a median of 2.5%, nine in ten within 6%, four signs in five, and differences to 50%."], "members": [{"member": "amorphous InGaZnO₄ with 6.9 OH per nm²", "note": "Here it's the mean scissor of CH₂ on C and Zn. Its own record lists a doubt.", "r²SCAN+rVV10": 1445.0, "rev-vdW-DF2": 1404.0, "PBEsol": 1383.0}, {"member": "hydroxylated monoclinic HfO₂(-111), with 2.3 terminal OH and 2.3 bridging OH per nm²", "note": "Here it's the mean scissor of CH₂ on C and Zn.", "r²SCAN+rVV10": 1446.0, "rev-vdW-DF2": 1408.0, "PBEsol": 1386.0}], "agreement": {"margin": 10.0, "all methods": {"on_each_member's_sign": {"agree": 2, "disagree": 0}, "on_each_pair's_order": {"agree": 0, "disagree": 0, "too_close_to_tell": 1}}, "rev-vdW-DF2 against r²SCAN+rVV10": {"on_each_member's_sign": {"agree": 2, "disagree": 0}, "on_each_pair's_order": {"agree": 0, "disagree": 0, "too_close_to_tell": 1}, "mean_difference": -39.5, "mean_absolute_difference_as_percent_of_the_mean_size": 2.7, "mean_absolute_difference_in_changes_between_members_as_percent_of_their_mean_size": null}, "PBEsol against r²SCAN+rVV10": {"on_each_member's_sign": {"agree": 2, "disagree": 0}, "on_each_pair's_order": {"agree": 0, "disagree": 0, "too_close_to_tell": 1}, "mean_difference": -61.0, "mean_absolute_difference_as_percent_of_the_mean_size": 4.2, "mean_absolute_difference_in_changes_between_members_as_percent_of_their_mean_size": null}}}, {"quantity": "the harmonic wavenumber of the highest heavy-atom stretch of CH₃ on C, after the step, in cm⁻¹", "methods_and_checks": ["Plane-wave PAW DFT on slabs in VASP 6.6.1, with each method's force constants at its own minimum, for the atoms around the named group alone. In the quantity's name, M stands for an added group's central atom, A for one of the face's own atoms other than C, N, O or a chalcogen, and Hal for a halogen. A mean is over r²SCAN+rVV10's modes of that motion, by our code's assignment, whatever their phase or intensity, so neither it nor a highest mode need be where a member's band peaks. The other methods' modes are matched to those. Anharmonicity, which these values lack, lowers a stretch of H by about 4%, or more if it's hydrogen-bonded. Against 27 measured bands of groups on oxides and nitrides, mostly as powders or films, r²SCAN+rVV10's wavenumbers (with anharmonicity for stretches of H, and otherwise harmonic) are a median 1.5% off, or 27 cm⁻¹, with 11 too high. 25 are within 6%, and the worst is 9% off. Of 24 differences of 20 cm⁻¹ or more between like bands, 19 have the right sign, and their median error is 60%. 2 more measured bands couldn't be matched with a calculated one. 1 hadn't finished, and couldn't turn the verdict. That missed our marks, which were a median of 2.5%, nine in ten within 6%, four signs in five, and differences to 50%."], "members": [{"member": "amorphous InGaZnO₄ with 6.9 OH per nm²", "note": "Its own record lists a doubt.", "r²SCAN+rVV10": 1016.0, "rev-vdW-DF2": 998.0, "PBEsol": 1015.0}, {"member": "hydroxylated monoclinic HfO₂(-111), with 2.3 terminal OH and 2.3 bridging OH per nm²", "r²SCAN+rVV10": 993.0, "rev-vdW-DF2": 979.0, "PBEsol": 1001.0}], "agreement": {"margin": 10.0, "all methods": {"on_each_member's_sign": {"agree": 2, "disagree": 0}, "on_each_pair's_order": {"agree": 1, "disagree": 0}}, "rev-vdW-DF2 against r²SCAN+rVV10": {"on_each_member's_sign": {"agree": 2, "disagree": 0}, "on_each_pair's_order": {"agree": 1, "disagree": 0}, "mean_difference": -16.0, "mean_absolute_difference_as_percent_of_the_mean_size": 1.6, "mean_absolute_difference_in_changes_between_members_as_percent_of_their_mean_size": 17.4}, "PBEsol against r²SCAN+rVV10": {"on_each_member's_sign": {"agree": 2, "disagree": 0}, "on_each_pair's_order": {"agree": 1, "disagree": 0}, "mean_difference": 3.5, "mean_absolute_difference_as_percent_of_the_mean_size": 0.4, "mean_absolute_difference_in_changes_between_members_as_percent_of_their_mean_size": 39.1}}}]}